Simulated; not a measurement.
{"formula": "Zr2Si2SeS", "space_group": "P4mm", "property": "optical response and colour of a metal", "method": {"name": "r²SCAN", "program": "dft", "known_error": "In our tests on 21 metals, its reflectance near 633 nm missed the measured one by 4 percentage points in the median, but by 19 to 28 in copper, TiN and AuAl₂, and in an earlier test by 38 in VN."}, "notes": ["The spectrum is that of independent particles, without local fields or spin–orbit coupling. The free electrons' damping isn't calculated, but taken as 0.1 eV. The transitions between bands are smeared by 0.1 eV, and their lifetimes, which would smooth peaks and dips, are left out.", "A reflectance is a flat surface's at normal incidence, and the colour is that of its mirror reflection in daylight. They and ε are means over polarisations. The film is free-standing and has that mean ε, and the sunlight is AM1.5G. The sphere is far smaller than the wavelength, and a value for a range is a mean over photon energy. The dip is the lowest clear local minimum from 390 to 750 nm, and its place is only rough.", "The lowest plasmon is taken as the first energy at which ε₁ rises through zero with an ε₂ under 2, or under 5 if that zero is sharp. The strongest peak of energy loss can lie far higher. Over 8 eV ε₁ often grazes zero, so the plasmon can be many eV wide, and another zero could have counted. Its energy hasn't been tested against measurement."], "structure": {"cell": {"a": 3.578, "c": 8.404}, "sites": [["Zr", "1a", 0, 0, 0], ["Zr", "1b", 0.5, 0.5, 0.4836], ["Si", "2c", 0.5, 0, 0.7408], ["Se", "1a", 0, 0, 0.3591], ["S", "1b", 0.5, 0.5, 0.106]], "relaxed_in": "r²SCAN", "starting_structure": "a calculated one from the Open Quantum Materials Database"}, "values": {"unscreened_plasma_energy_of_free_electrons_eV": 1.95, "least_unscreened_plasma_energy_over_polarisations_eV": 0.95, "polarisation_of_plasmon_and_onset": "across c", "lowest_plasmon_eV": 19.48, "interband_onset_eV": null, "reflectance_percent": {"450 nm": 42, "550 nm": 43, "633 nm": 41, "650 nm": 41}, "permittivity_at_633_nm": {"ε1": 11, "ε2": 12}, "dip_in_reflectance": {"wavelength_nm": 410, "reflectance_percent": 40}, "interband_ε2": {"0.5 eV": 68, "0.75 eV": 16, "1 eV": 9.6, "1.25 eV": 14, "1.5 eV": 11, "2 eV": 12, "3 eV": 13, "5 eV": 14}, "colour_CIELAB": {"L*": 72, "a*": -2, "b*": 1, "C*": 3}, "sunlight_absorbed_by_an_opaque_piece_percent": 54, "daylight_through_a_10_nm_film_percent": 31, "width_of_hyperbolic_range_eV": 0.17, "absorption_of_a_small_sphere_in_water_um2_per_um3": {"400 to 700 nm": 11, "700 to 1350 nm": 6.4}, "mean_interband_ε2_from_800_to_2500_nm": 18}, "ground_state": {"method": "r²SCAN", "program": "dft", "energy_above_hull_meV_per_atom": 10, "magnetic_order": "none"}, "notes_on_the_results": {"notes": ["The free electrons' plasma energy is 1.95 eV (2.3 across c and 1.0 along c). The plasmon is given for light polarised across c, where the crystal conducts best. That polarisation's ε₁ first rises through zero at 1.10 eV, but with an ε₂ of 14 that is too damped to count as a plasmon. The lowest zero that is sharp, or has little loss, is the plasmon at 19.48 eV.", "Up to 8 eV, the mean ε₂ of the transitions between bands has local peaks of 14 at 1.3 eV and 15 at 3.4 eV. For light polarised across c, the ε₂ of the transitions between bands is already over 1 at 0.3 eV, the lowest energy that is looked at, so no onset is given. A clear window, in which it stays under 1 just above the plasmon, is looked for only where the plasmon lies under 5 eV.", "Between 0.5 and 5 eV, a small sphere of it in water absorbs with its most prominent peak at 1.03 eV, where its cross-section for each volume is 6.1 μm² per μm³ and ε is −3.6 + 13i for the polarisation that absorbs most. By 5 eV that cross-section has risen further, to 35. The sphere's plasmon needs ε₁ near −3.5 and a small ε₂.", "From 0.74 eV to 0.91 eV the crystal is hyperbolic: ε₁ is negative for one polarisation and positive for another, and in both larger in size than ε₂. The loss matters least at 0.80 eV, where ε is −27 + 18i across c and 9.1 + 6.1i along c. Its lower end is set by the positive ε₁, and just beyond it ε is 7.3 + 7.6i along c. Its upper end is set by the negative ε₁, and just beyond it ε is −13 + 13i across c."]}, "run_times": {"this_property": ["r²SCAN single point with independent-particle optics (6 atoms, 576 k-points, 71 bands, k·p interpolation between the k-points): 43 s on 4 vCPUs (AMD EPYC)."]}}